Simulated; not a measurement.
{"formula": "CaPtAs", "space_group": "I4_1md", "property": "surface energy and work function", "of": {"face": "(1 0 1)", "terminations": ["Ca, with Ca at 0.35 Å, Ca at 0.69 Å and As at 0.93 Å beneath it as cut", "Ca, with Pt at 0.23 Å, As at 0.46 Å, Ca at 0.69 Å and Pt at 0.93 Å beneath it as cut"]}, "method": {"name": "r²SCAN on a slab", "program": "dft", "known_error": "In our r²SCAN tests, work functions were 0.2 eV too low on average and up to 0.7 (37 faces of 16 crystals), and five elements' mean surface energies within 21% of measurement; compounds' are untested."}, "notes": ["The surface stress is rough: in our test on one face of a metal, it went from 0.8 to 1.9 N/m with the mesh and the thickness.", "The slab's two sides differ, so its energy and stress are their means, and any pair of numbers is in the order of the terminations.", "The slab is bare and stoichiometric. A learned potential (PET-OMat) chose its cut and starting positions, from which r²SCAN relaxed it, with its middle held. A reconstruction may have been missed, and no other thickness was tried.", "The values leave out spin–orbit coupling."], "structure": {"cell": {"a": 4.193, "c": 43.923}, "sites": [["Ca", "4a", 0, 0, 0], ["Ca", "4a", 0, 0, 0.1663], ["Ca", "4a", 0, 0, 0.3328], ["Pt", "4a", 0, 0, 0.5276], ["Pt", "4a", 0, 0, 0.6936], ["Pt", "4a", 0, 0, 0.8613], ["As", "4a", 0, 0, 0.4721], ["As", "4a", 0, 0, 0.6385], ["As", "4a", 0, 0, 0.8057]], "relaxed_in": "r²SCAN", "starting_structure": "a calculated one from the Materials Project", "slab": {"atoms": 54, "thickness_A": 12.5, "surface_cell": {"a": 4.19, "b": 22.16, "gamma": 95.4}}}, "values": {"mean_surface_energy_J_per_m2": 1.1, "work_function_eV": [3.14, 4.1], "mean_tensile_surface_stress_averaged_over_directions_N_per_m": 0.6, "outer_atoms_move_out_from_slab_middle_A": [{"Ca": -0.41}, {"Ca": -0.3}]}, "ground_state": {"method": "r²SCAN", "program": "dft", "energy_above_hull_meV_per_atom": 7, "magnetic_order": "none"}, "notes_on_the_results": {"notes": ["The cut breaks 16.2 Ca–As (3.19 to 3.22 Å), 11.9 Ca–Pt (3.20 to 3.24 Å) and 3.2 Pt–As (2.41 to 2.44 Å) bonds per nm², for the two new faces together.", "Another cut of this face gives 1.07 J/m², as the mean of its two sides.", "The remaining notes are on the crystal's structure and ground state.", "The crystal lies 7 meV per atom above another structure of this formula, one from Alexandria in space group I4_1md too but with its atoms arranged differently."]}, "run_times": {"this_property": ["The learned potential PET-OMat, first guess at the structure, which DFT may not use (18 atoms): 17 s on 4 vCPUs (AMD EPYC).", "The learned potential PET-OMat, screening and relaxations of candidate slabs, 3 runs (at most 112 atoms): from 59 s (1 face) to 8.9 min (13 faces) on 16 vCPUs, summing to 14 min.", "r²SCAN relaxation in a fixed cell, 4 runs (cell with vacuum): from 2.5 min (36 atoms, 45 k-points, 5 steps) to 17 min (108 atoms, 10 k-points, 7 steps) on 16 vCPUs (Intel Xeon), summing to 30 min.", "r²SCAN single point, 8 runs: from 54 s (36 atoms, 91 k-points, cell with vacuum) to 16 min (108 atoms, 21 k-points, cell with vacuum) on 16 vCPUs, summing to 50 min.", "Together these used 25 vCPU-hours.", "These runs were for 4 cuts of its faces together."]}}